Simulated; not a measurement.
{"material": "amorphous Pr₀.₇Al₀.₃O₁.₅ on Ge₇Sn", "family": "amorphous insulators on silicon, germanium and other cubic channels", "design": {"channel": "Ge7Sn", "host": "Pr", "guest": "Al", "share": 0.3, "nitrogen": 0}, "what": "one periodic stack of amorphous Pr₀.₇Al₀.₃O₁.₅ and Ge₇Sn(001), with two interfaces", "formula": "Al15Pr35Sn12Ge76O91", "method": "A stack is periodic, with two abrupt interfaces on Ge₇Sn(001), and has no native oxide, interlayer, hydrogen or fixed charge. The insulator has just enough extra anions to take the electrons of the faces' cut bonds. The channel is an unstrained, ordered cell of eight atoms, and not a random alloy. The insulator was melted and quenched between the faces by the learned potential PET-MAD, with every mass set to 25 u, under restraints that keep the channel whole, its back bonds free of anions, the anions apart and the film unpolarised. Then r²SCAN relaxed it for up to about eight steps at one k-point, with the channel's inner planes held, and lined up the two sides by the potentials at their atoms. The insulator's edges are medians over 6 cells of the glass alone, which PET-MAD quenched and r²SCAN relaxed. They are from PBE0 with 1/ε∞ of exact exchange, in one snapshot of PET-MAD's zero-point and 300 K vibrations. The channel's edges are HSE06's at r²SCAN's lattice, with the valence edge raised as spin–orbit coupling raises r²SCAN's. The code is our DFT code, but for the channel's lattice and spin–orbit shift and the glass's ε∞, which are VASP's.", "check_against_measurements": {"summary": "This method failed its check, against internal photoemission from one group on 12 channels and photoemission from seven groups on silicon. Between channels, a change in the insulator's conduction edge over the channel's valence edge was 0.68 eV off (root mean square), where 0.5 was allowed and predicting no change gives 0.70. A change of insulator was 0.69 eV off for electrons, against 0.64, and 0.87 for holes, against 0.92. Without silica, both were about twice as far off as predicting no change. Against internal photoemission, the conduction edges of insulators other than silica lay 0.5 eV too low on silicon, on average, and 0.5 eV too high on germanium. Barriers for holes were 0.7 eV too high on average, and Al₂O₃'s and HfO₂'s on silicon 0.9 to 2.3 eV too high. Nine of the alloy channels weren't compared, SiGe among them. The channel's gap, which the barrier for electrons subtracts, is unchecked, as are the density, the permittivity and the bonds.", "properties": {}}, "known_limit": "Where our DFT code holds a lanthanide's 4f shell in the core, it uses pslibrary's PAW files with an added f projector. That projector was set by agreement with VASP, so a repeat in VASP isn't wholly independent.", "caveats": ["The potential feels no long-range field, and it sets where the ions near the interface end up, and so the interface's dipole. Melting eight pairs again in r²SCAN moved their mean barriers by up to 0.7 eV, and the standard errors leave that out.", "A stack has a gap if r²SCAN gives it over 0.3 eV at its one k-point. The others are averaged in, and the mean is unsound if they are the majority.", "The learned potential treated Pr as La. DFT has Pr with its 4f shell in the core, so the edges leave out any 4f levels.", "By our own rule, a cell is partly crystallised if its cations' strongest Bragg peak is over half a perfect crystal's. Glassy ones have 0.15 to 0.4 of it, and some lie between.", "The hybrid's gaps of these glasses can miss those of real films by about 2 eV either way. Silica's is 9.9 eV against a measured 8.9 (Afanas'ev and Stesmans, 2000)."], "caution": "Some of these results are doubtful; see the notes after them.", "this_stack": {"electron_barrier_ev": 2.74, "hole_barrier_ev": 2.589, "r2scan_gap_at_one_k_point_ev": 0.61}, "mean_of_all_stacks": {"electron_barrier_ev": 3.337, "hole_barrier_ev": 1.992, "percent_with_a_gap": 80.0}, "partly_crystallised": false, "strongest_bragg_peak_of_the_cations": 0.252, "mean_atom_of_the_channel_faces": {"bonds_to_insulator_anions": 2.062, "bonds_to_insulator_cations": 0.125, "bonds_along_the_face": 0.0, "share_with_under_four_bonds": 0.0}, "largest_force_left_ev_angstrom": 0.473, "quench_ps": 13.8, "structure_from_learned_potential": {"lattice_angstrom": [[11.592, 0.0, 0.0], [0.0, 11.592, 0.0], [0.0, 0.0, 32.986]], "sites_fractional": [["Ge", 0.0252, 0.0264, 0.4476], ["Ge", 0.245, 0.2201, 0.4479], ["Ge", 0.9963, 0.452, 0.4502], ["Ge", 0.2554, 0.7757, 0.4478], ["Ge", 0.4919, 0.9544, 0.4471], ["Ge", 0.7434, 0.2773, 0.4417], ["Ge", 0.5211, 0.5153, 0.4339], ["Ge", 0.7358, 0.7207, 0.4235], ["Ge", 0.1336, 0.358, 0.4015], ["Sn", 0.3875, 0.1119, 0.4006], ["Ge", 0.1264, 0.8858, 0.4008], ["Sn", 0.3613, 0.6332, 0.3968], ["Ge", 0.6272, 0.3795, 0.3915], ["Sn", 0.8647, 0.1201, 0.4012], ["Ge", 0.6134, 0.8673, 0.3926], ["Sn", 0.905, 0.6017, 0.3959], ["Ge", 1.0, 0.2491, 0.3545], ["Ge", 0.2496, 0.9974, 0.3528], ["Ge", 0.0108, 0.7584, 0.3536], ["Ge", 0.2407, 0.4899, 0.3538], ["Ge", 0.5022, 0.2503, 0.3522], ["Ge", 0.7426, 0.993, 0.3522], ["Ge", 0.4956, 0.748, 0.3489], ["Ge", 0.7535, 0.4991, 0.3495], ["Ge", 0.125, 0.125, 0.3089], ["Ge", 0.375, 0.375, 0.3089], ["Ge", 0.125, 0.625, 0.3089], ["Ge", 0.375, 0.875, 0.3089], ["Ge", 0.625, 0.125, 0.3089], ["Ge", 0.875, 0.375, 0.3089], ["Ge", 0.625, 0.625, 0.3089], ["Ge", 0.875, 0.875, 0.3089], ["Ge", 0.0041, 0.9959, 0.2665], ["Ge", 0.2459, 0.2541, 0.2665], ["Ge", 0.0041, 0.4959, 0.2665], ["Ge", 0.2459, 0.7541, 0.2665], ["Ge", 0.5041, 0.9959, 0.2665], ["Ge", 0.7459, 0.2541, 0.2665], ["Ge", 0.5041, 0.4959, 0.2665], ["Ge", 0.7459, 0.7541, 0.2665], ["Ge", 0.125, 0.375, 0.2211], ["Sn", 0.375, 0.125, 0.2211], ["Ge", 0.125, 0.875, 0.2211], ["Sn", 0.375, 0.625, 0.2211], ["Ge", 0.625, 0.375, 0.2211], ["Sn", 0.875, 0.125, 0.2211], ["Ge", 0.625, 0.875, 0.2211], ["Sn", 0.875, 0.625, 0.2211], ["Ge", 0.0041, 0.2541, 0.1757], ["Ge", 0.2459, 0.9959, 0.1757], ["Ge", 0.0041, 0.7541, 0.1757], ["Ge", 0.2459, 0.4959, 0.1757], ["Ge", 0.5041, 0.2541, 0.1757], ["Ge", 0.7459, 0.9959, 0.1757], ["Ge", 0.5041, 0.7541, 0.1757], ["Ge", 0.7459, 0.4959, 0.1757], ["Ge", 0.125, 0.125, 0.1332], ["Ge", 0.375, 0.375, 0.1332], ["Ge", 0.125, 0.625, 0.1332], ["Ge", 0.375, 0.875, 0.1332], ["Ge", 0.625, 0.125, 0.1332], ["Ge", 0.875, 0.375, 0.1332], ["Ge", 0.625, 0.625, 0.1332], ["Ge", 0.875, 0.875, 0.1332], ["Ge", 0.0008, 0.0061, 0.0885], ["Ge", 0.2549, 0.2463, 0.0903], ["Ge", 0.0161, 0.4881, 0.0893], ["Ge", 0.2512, 0.7524, 0.0895], ["Ge", 0.5063, 0.994, 0.0879], ["Ge", 0.749, 0.2513, 0.0896], ["Ge", 0.5012, 0.5005, 0.0901], ["Ge", 0.7569, 0.7418, 0.091], ["Ge", 0.1526, 0.3756, 0.0438], ["Sn", 0.3753, 0.1236, 0.0398], ["Ge", 0.1291, 0.8795, 0.0477], ["Sn", 0.3755, 0.6221, 0.0395], ["Ge", 0.6266, 0.3774, 0.0478], ["Sn", 0.8856, 0.1477, 0.0382], ["Ge", 0.6365, 0.8629, 0.0471], ["Sn", 0.8824, 0.6071, 0.0433], ["Ge", 0.0195, 0.3026, 0.9916], ["Ge", 0.2498, 0.9789, 0.9952], ["Ge", 0.9969, 0.7665, 0.0057], ["Ge", 0.2874, 0.4611, 0.987], ["Ge", 0.5014, 0.2776, 0.9991], ["Ge", 0.776, 0.9678, 0.0034], ["Ge", 0.5553, 0.7228, 0.9962], ["Ge", 0.7385, 0.4904, 0.997], ["O", 0.49, 0.9879, 0.8013], ["Al", 0.9058, 0.3828, 0.6185], ["O", 0.2408, 0.4225, 0.7217], ["Pr", 0.0112, 0.6317, 0.5501], ["O", 0.3794, 0.8589, 0.4675], ["O", 0.7699, 0.3627, 0.5928], ["Al", 0.5431, 0.6213, 0.6744], ["Pr", 0.0187, 0.8017, 0.6645], ["O", 0.3866, 0.4123, 0.6532], ["O", 0.3668, 0.9014, 0.9728], ["O", 0.1171, 0.7883, 0.5993], ["O", 0.0959, 0.802, 0.7335], ["O", 0.6635, 0.5225, 0.674], ["O", 0.1143, 0.2541, 0.6755], ["O", 0.1823, 0.7672, 0.8869], ["O", 0.9919, 0.432, 0.9637], ["Pr", 0.1451, 0.4337, 0.8134], ["O", 0.7299, 0.9847, 0.9517], ["Al", 0.716, 0.6403, 0.5007], ["Pr", 0.9652, 0.0054, 0.9296], ["O", 0.6619, 0.6175, 0.9761], ["Al", 0.3176, 0.5094, 0.688], ["Pr", 0.0322, 0.9514, 0.5688], ["O", 0.5335, 0.1587, 0.572], ["Pr", 0.2179, 0.1943, 0.9071], ["O", 0.6879, 0.1125, 0.6305], ["O", 0.4368, 0.5802, 0.711], ["O", 0.2316, 0.3766, 0.9427], ["O", 0.7904, 0.1115, 0.547], ["O", 0.058, 0.7289, 0.9596], ["O", 0.6804, 0.2784, 0.4902], ["O", 0.0894, 0.2741, 0.7727], ["O", 0.6908, 0.8777, 0.7621], ["O", 0.3946, 0.3305, 0.8881], ["O", 0.2293, 0.5179, 0.8705], ["Al", 0.749, 0.4062, 0.6961], ["O", 0.9181, 0.9519, 0.6288], ["Al", 0.6705, 0.0933, 0.5787], ["Pr", 0.2023, 0.2401, 0.6123], ["Pr", 0.9126, 0.3288, 0.9035], ["O", 0.1792, 0.0272, 0.77], ["Pr", 0.7555, 0.6705, 0.7319], ["O", 0.9224, 0.6513, 0.6916], ["Pr", 0.7747, 0.9285, 0.5125], ["O", 0.5963, 0.7527, 0.6933], ["Pr", 0.7339, 0.7391, 0.9119], ["O", 0.5719, 0.9839, 0.4901], ["O", 0.7664, 0.4596, 0.7462], ["Pr", 0.4388, 0.237, 0.8256], ["Pr", 0.8174, 0.8836, 0.8139], ["O", 0.0276, 0.2065, 0.9486], ["O", 0.7507, 0.4102, 0.9517], ["O", 0.5947, 0.6269, 0.7779], ["O", 0.9171, 0.8198, 0.8843], ["O", 0.9588, 0.4897, 0.8628], ["Pr", 0.3063, 0.7401, 0.6243], ["O", 0.0275, 0.4746, 0.5011], ["O", 0.6082, 0.0979, 0.8665], ["Al", 0.1709, 0.9346, 0.7277], ["Al", 0.0361, 0.7209, 0.7744], ["O", 0.9429, 0.5234, 0.6025], ["Al", 0.3266, 0.4616, 0.9065], ["O", 0.4362, 0.9316, 0.8836], ["O", 0.0706, 0.8154, 0.8144], ["O", 0.9689, 0.9802, 0.494], ["Al", 0.7486, 0.1544, 0.8546], ["O", 0.4351, 0.4066, 0.977], ["O", 0.992, 0.2721, 0.5972], ["Pr", 0.6521, 0.0946, 0.7475], ["Pr", 0.7723, 0.4919, 0.8211], ["O", 0.4316, 0.7999, 0.5647], ["Pr", 0.5269, 0.2371, 0.6462], ["Al", 0.3999, 0.4771, 0.6022], ["Pr", 0.6921, 0.9229, 0.6559], ["O", 0.0879, 0.993, 0.6878], ["O", 0.4672, 0.2298, 0.7551], ["O", 0.2992, 0.5769, 0.5773], ["Al", 0.5837, 0.7989, 0.5741], ["O", 0.8874, 0.8662, 0.9849], ["O", 0.9097, 0.8021, 0.5478], ["Pr", 0.3526, 0.7558, 0.9223], ["O", 0.5231, 0.4789, 0.5675], ["Al", 0.0609, 0.8355, 0.8664], ["Pr", 0.053, 0.4915, 0.7037], ["Pr", 0.0817, 0.5784, 0.9161], ["Pr", 0.9431, 0.1242, 0.6691], ["Pr", 0.3959, 0.0029, 0.5624], ["O", 0.7995, 0.0397, 0.7054], ["O", 0.6986, 0.5774, 0.8772], ["O", 0.7859, 0.7557, 0.4736], ["O", 0.3533, 0.1454, 0.6646], ["Pr", 0.6973, 0.5551, 0.5936], ["O", 0.7936, 0.0978, 0.8064], ["O", 0.0722, 0.574, 0.7686], ["O", 0.1738, 0.0262, 0.9521], ["O", 0.5568, 0.2154, 0.954], ["O", 0.4499, 0.5576, 0.8978], ["O", 0.4674, 0.6131, 0.629], ["Pr", 0.4843, 0.3137, 0.5255], ["O", 0.6487, 0.2925, 0.7007], ["O", 0.5797, 0.4101, 0.8187], ["Al", 0.3963, 0.9998, 0.6756], ["O", 0.1278, 0.1305, 0.465], ["O", 0.5565, 0.7936, 0.9469], ["Pr", 0.2434, 0.2241, 0.7274], ["O", 0.8821, 0.7139, 0.7834], ["O", 0.7946, 0.5419, 0.5278], ["O", 0.8797, 0.3725, 0.6714], ["O", 0.6673, 0.7484, 0.614], ["O", 0.6423, 0.61, 0.4518], ["O", 0.4663, 0.4799, 0.4816], ["O", 0.8698, 0.1204, 0.8847], ["O", 0.4058, 0.9315, 0.6282], ["O", 0.3489, 0.4159, 0.7997], ["Pr", 0.0414, 0.1305, 0.8154], ["O", 0.2777, 0.5783, 0.9497], ["Pr", 0.4409, 0.5785, 0.8264], ["Pr", 0.2807, 0.9312, 0.8263], ["O", 0.356, 0.3323, 0.5823], ["O", 0.3216, 0.2503, 0.4916], ["Pr", 0.5365, 0.0149, 0.941], ["O", 0.3749, 0.7601, 0.8071], ["O", 0.8776, 0.3498, 0.4576], ["O", 0.7468, 0.3079, 0.8619], ["O", 0.2768, 0.1323, 0.8427], ["O", 0.2075, 0.6016, 0.6684], ["O", 0.3162, 0.9139, 0.71], ["Pr", 0.8556, 0.308, 0.5334], ["Al", 0.5515, 0.9614, 0.849], ["O", 0.6345, 0.943, 0.5719], ["O", 0.6631, 0.8601, 0.8588], ["O", 0.2133, 0.7091, 0.4932], ["Pr", 0.3961, 0.6393, 0.5226], ["O", 0.2118, 0.0606, 0.577], ["O", 0.5389, 0.0119, 0.6956], ["Pr", 0.5311, 0.4201, 0.7493], ["Pr", 0.5917, 0.4063, 0.9064], ["Pr", 0.4955, 0.815, 0.754], ["O", 0.0857, 0.988, 0.8701], ["O", 0.0811, 0.269, 0.8631], ["O", 0.6177, 0.7064, 0.5329]]}, "structure_after_r2scan": {"lattice_angstrom": [[11.592, 0.0, 0.0], [0.0, 11.592, 0.0], [0.0, 0.0, 32.986]], "sites_fractional": [["Ge", 0.0159, 0.0288, 0.4508], ["Ge", 0.2315, 0.2254, 0.4455], ["Ge", 0.9793, 0.4594, 0.4523], ["Ge", 0.2683, 0.7921, 0.4459], ["Ge", 0.4977, 0.9663, 0.4387], ["Ge", 0.7377, 0.2804, 0.4452], ["Ge", 0.5126, 0.5136, 0.4351], ["Ge", 0.7242, 0.7218, 0.4266], ["Ge", 0.1187, 0.364, 0.4032], ["Sn", 0.3791, 0.1217, 0.399], ["Ge", 0.1236, 0.8915, 0.4023], ["Sn", 0.3586, 0.6347, 0.3973], ["Ge", 0.6239, 0.3803, 0.3933], ["Sn", 0.8583, 0.1235, 0.4035], ["Ge", 0.6117, 0.863, 0.389], ["Sn", 0.8945, 0.6097, 0.3978], ["Ge", 0.9958, 0.2491, 0.3546], ["Ge", 0.247, 0.9977, 0.3522], ["Ge", 0.0112, 0.7589, 0.3539], ["Ge", 0.237, 0.4894, 0.354], ["Ge", 0.5029, 0.2521, 0.3514], ["Ge", 0.744, 0.9932, 0.3518], ["Ge", 0.4928, 0.7428, 0.3473], ["Ge", 0.7509, 0.4987, 0.3502], ["Ge", 0.125, 0.125, 0.3089], ["Ge", 0.375, 0.375, 0.3089], ["Ge", 0.125, 0.625, 0.3089], ["Ge", 0.375, 0.875, 0.3089], ["Ge", 0.625, 0.125, 0.3089], ["Ge", 0.875, 0.375, 0.3089], ["Ge", 0.625, 0.625, 0.3089], ["Ge", 0.875, 0.875, 0.3089], ["Ge", 0.0041, 0.9959, 0.2665], ["Ge", 0.2459, 0.2541, 0.2665], ["Ge", 0.0041, 0.4959, 0.2665], ["Ge", 0.2459, 0.7541, 0.2665], ["Ge", 0.5041, 0.9959, 0.2665], ["Ge", 0.7459, 0.2541, 0.2665], ["Ge", 0.5041, 0.4959, 0.2665], ["Ge", 0.7459, 0.7541, 0.2665], ["Ge", 0.125, 0.375, 0.2211], ["Sn", 0.375, 0.125, 0.2211], ["Ge", 0.125, 0.875, 0.2211], ["Sn", 0.375, 0.625, 0.2211], ["Ge", 0.625, 0.375, 0.2211], ["Sn", 0.875, 0.125, 0.2211], ["Ge", 0.625, 0.875, 0.2211], ["Sn", 0.875, 0.625, 0.2211], ["Ge", 0.0041, 0.2541, 0.1757], ["Ge", 0.2459, 0.9959, 0.1757], ["Ge", 0.0041, 0.7541, 0.1757], ["Ge", 0.2459, 0.4959, 0.1757], ["Ge", 0.5041, 0.2541, 0.1757], ["Ge", 0.7459, 0.9959, 0.1757], ["Ge", 0.5041, 0.7541, 0.1757], ["Ge", 0.7459, 0.4959, 0.1757], ["Ge", 0.125, 0.125, 0.1332], ["Ge", 0.375, 0.375, 0.1332], ["Ge", 0.125, 0.625, 0.1332], ["Ge", 0.375, 0.875, 0.1332], ["Ge", 0.625, 0.125, 0.1332], ["Ge", 0.875, 0.375, 0.1332], ["Ge", 0.625, 0.625, 0.1332], ["Ge", 0.875, 0.875, 0.1332], ["Ge", 0.9965, 0.0113, 0.0895], ["Ge", 0.2484, 0.2501, 0.0919], ["Ge", 0.007, 0.4955, 0.0899], ["Ge", 0.2506, 0.7542, 0.0903], ["Ge", 0.5028, 0.9978, 0.0885], ["Ge", 0.7477, 0.2527, 0.0896], ["Ge", 0.4994, 0.5027, 0.0905], ["Ge", 0.7568, 0.7423, 0.0903], ["Ge", 0.1424, 0.3825, 0.048], ["Sn", 0.3708, 0.1317, 0.0414], ["Ge", 0.1312, 0.8898, 0.0516], ["Sn", 0.3753, 0.6274, 0.0398], ["Ge", 0.6233, 0.3795, 0.0484], ["Sn", 0.8864, 0.1538, 0.0367], ["Ge", 0.6345, 0.868, 0.0489], ["Sn", 0.8855, 0.6162, 0.0386], ["Ge", 0.0291, 0.3194, 0.9882], ["Ge", 0.2385, 0.9954, 0.9973], ["Ge", 0.0124, 0.7813, 0.006], ["Ge", 0.2756, 0.4647, 0.9934], ["Ge", 0.4932, 0.2837, 0.9999], ["Ge", 0.7735, 0.9701, 0.0054], ["Ge", 0.546, 0.7354, 0.9986], ["Ge", 0.7264, 0.5005, 0.9976], ["O", 0.4956, 0.9868, 0.7994], ["Al", 0.8651, 0.3769, 0.6241], ["O", 0.2145, 0.4142, 0.7281], ["Pr", 0.9649, 0.6259, 0.5553], ["O", 0.3899, 0.8782, 0.4641], ["O", 0.7309, 0.3539, 0.5981], ["Al", 0.5093, 0.6086, 0.6749], ["Pr", 0.9993, 0.7955, 0.6714], ["O", 0.3351, 0.4021, 0.6528], ["O", 0.3528, 0.9185, 0.9733], ["O", 0.0838, 0.779, 0.6043], ["O", 0.0606, 0.797, 0.7409], ["O", 0.6358, 0.5168, 0.674], ["O", 0.082, 0.2599, 0.6797], ["O", 0.1668, 0.7765, 0.8814], ["O", 0.9774, 0.4447, 0.9627], ["Pr", 0.132, 0.4299, 0.8144], ["O", 0.7196, 0.976, 0.9545], ["Al", 0.693, 0.639, 0.5036], ["Pr", 0.9489, 0.0129, 0.9317], ["O", 0.6535, 0.6328, 0.9794], ["Al", 0.2818, 0.4969, 0.6908], ["Pr", 0.9952, 0.9432, 0.5763], ["O", 0.5004, 0.1454, 0.5708], ["Pr", 0.1929, 0.2058, 0.9093], ["O", 0.63, 0.084, 0.6326], ["O", 0.4063, 0.563, 0.7112], ["O", 0.2135, 0.3621, 0.9564], ["O", 0.7643, 0.1055, 0.5549], ["O", 0.0952, 0.7589, 0.9626], ["O", 0.6647, 0.2749, 0.4925], ["O", 0.0654, 0.2697, 0.7762], ["O", 0.6813, 0.8635, 0.7489], ["O", 0.3602, 0.3391, 0.894], ["O", 0.1739, 0.5036, 0.8798], ["Al", 0.7051, 0.3941, 0.6989], ["O", 0.8878, 0.9417, 0.638], ["Al", 0.6336, 0.0738, 0.5801], ["Pr", 0.1698, 0.2393, 0.6162], ["Pr", 0.8828, 0.335, 0.9056], ["O", 0.1449, 0.0219, 0.7801], ["Pr", 0.7189, 0.6558, 0.7308], ["O", 0.9004, 0.6466, 0.6983], ["Pr", 0.7593, 0.9386, 0.5107], ["O", 0.5579, 0.7396, 0.6939], ["Pr", 0.7098, 0.7437, 0.9113], ["O", 0.6033, 0.0024, 0.4734], ["O", 0.7164, 0.4488, 0.7492], ["Pr", 0.4218, 0.2423, 0.8335], ["Pr", 0.786, 0.8809, 0.8054], ["O", 0.0059, 0.2155, 0.9488], ["O", 0.727, 0.4255, 0.9515], ["O", 0.5658, 0.6299, 0.7807], ["O", 0.9117, 0.7958, 0.8989], ["O", 0.9053, 0.5074, 0.8711], ["Pr", 0.274, 0.7198, 0.6233], ["O", 0.0177, 0.5046, 0.5003], ["O", 0.5818, 0.0989, 0.8703], ["Al", 0.1365, 0.9305, 0.7376], ["Al", 0.9898, 0.7068, 0.7778], ["O", 0.8992, 0.518, 0.6092], ["Al", 0.2875, 0.4678, 0.9126], ["O", 0.4227, 0.9231, 0.8835], ["O", 0.001, 0.8132, 0.8172], ["O", 0.9569, 0.9928, 0.4984], ["Al", 0.723, 0.1557, 0.8574], ["O", 0.4261, 0.4147, 0.9804], ["O", 0.9564, 0.2688, 0.6022], ["Pr", 0.608, 0.1081, 0.7486], ["Pr", 0.7402, 0.503, 0.8234], ["O", 0.4017, 0.7935, 0.5674], ["Pr", 0.4872, 0.236, 0.6417], ["Al", 0.3679, 0.4624, 0.6023], ["Pr", 0.6676, 0.9138, 0.6673], ["O", 0.0574, 0.9963, 0.6983], ["O", 0.4249, 0.231, 0.7632], ["O", 0.2693, 0.5608, 0.5772], ["Al", 0.5568, 0.7943, 0.5736], ["O", 0.898, 0.8816, 0.9888], ["O", 0.8792, 0.803, 0.5496], ["Pr", 0.3115, 0.7564, 0.9309], ["O", 0.4955, 0.4599, 0.5699], ["Al", 0.0304, 0.8347, 0.8679], ["Pr", 0.0215, 0.4779, 0.7078], ["Pr", 0.0389, 0.5985, 0.917], ["Pr", 0.9172, 0.1215, 0.6732], ["Pr", 0.3559, 0.9933, 0.5723], ["O", 0.7642, 0.0654, 0.7089], ["O", 0.6419, 0.5925, 0.8761], ["O", 0.761, 0.7571, 0.4779], ["O", 0.3263, 0.1364, 0.6664], ["Pr", 0.6612, 0.5525, 0.5959], ["O", 0.7621, 0.0966, 0.8088], ["O", 0.0368, 0.563, 0.7732], ["O", 0.1546, 0.0413, 0.9559], ["O", 0.5389, 0.216, 0.9549], ["O", 0.4063, 0.5692, 0.9034], ["O", 0.4398, 0.5956, 0.6288], ["Pr", 0.4647, 0.3046, 0.5253], ["O", 0.5947, 0.2896, 0.7018], ["O", 0.5501, 0.4146, 0.8269], ["Al", 0.361, 0.9906, 0.6808], ["O", 0.1232, 0.13, 0.4653], ["O", 0.5322, 0.7976, 0.949], ["Pr", 0.2103, 0.2124, 0.7315], ["O", 0.8356, 0.687, 0.7875], ["O", 0.7745, 0.547, 0.5331], ["O", 0.8414, 0.3601, 0.6772], ["O", 0.6384, 0.752, 0.6151], ["O", 0.6354, 0.6051, 0.4526], ["O", 0.4633, 0.4787, 0.4836], ["O", 0.8485, 0.1251, 0.8857], ["O", 0.3566, 0.9117, 0.6355], ["O", 0.33, 0.4387, 0.8064], ["Pr", 0.0011, 0.1313, 0.8203], ["O", 0.2401, 0.5708, 0.9544], ["Pr", 0.4304, 0.6002, 0.833], ["Pr", 0.2563, 0.9301, 0.8346], ["O", 0.3359, 0.3114, 0.5848], ["O", 0.3051, 0.2651, 0.4887], ["Pr", 0.5214, 0.0137, 0.9398], ["O", 0.3529, 0.7709, 0.8079], ["O", 0.8674, 0.3532, 0.4655], ["O", 0.7164, 0.3086, 0.8659], ["O", 0.2719, 0.1272, 0.8514], ["O", 0.173, 0.5934, 0.6728], ["O", 0.2823, 0.9181, 0.7195], ["Pr", 0.8231, 0.2935, 0.5403], ["Al", 0.536, 0.9605, 0.8493], ["O", 0.6002, 0.9343, 0.5616], ["O", 0.6545, 0.8664, 0.858], ["O", 0.2274, 0.7268, 0.4911], ["Pr", 0.3751, 0.629, 0.5241], ["O", 0.1718, 0.0584, 0.5847], ["O", 0.5017, 0.9927, 0.703], ["Pr", 0.4896, 0.4227, 0.756], ["Pr", 0.5591, 0.4188, 0.9073], ["Pr", 0.4677, 0.8205, 0.7535], ["O", 0.0566, 0.986, 0.8719], ["O", 0.0529, 0.2745, 0.8641], ["O", 0.583, 0.6875, 0.5355]]}, "definitions": "The barrier for holes is the channel's valence edge less the insulator's, and that for electrons is the insulator's conduction edge less the channel's. By our own rule, the glass's valence edge passes over one filled level for every 20 anions, which in oxides usually puts it 0.2 to 0.7 eV under the highest, and with nitrogen can put it further. Its conduction edge passes over up to as many empty levels that are spread over fewer than ten atoms.", "notes_on_the_results": {"caveats": ["The channel has next to no gap in this calculation, and any that the real one has would lower the barrier for electrons."]}, "run_times": ["r²SCAN and HSE06 on the channel's crystal in our DFT code (8 atoms): 55 s on 16 vCPUs (Intel Xeon).", "melt, quench and vibrations of the glass with PET-MAD, 6 runs (100 atoms): 1,704 to 2,248 s each on 4 vCPUs (AMD EPYC).", "r²SCAN relaxation of the glass in our DFT code, 6 runs (100 atoms): 174 to 504 s each on 16 vCPUs (AMD EPYC).", "levels of the glass in our DFT code, once with HSE06 and twice with dielectric-dependent PBE0, 6 runs (100 atoms): 369 to 970 s each on 16 vCPUs (AMD EPYC, Intel Xeon).", "melt and quench of the insulator on the channel with PET-MAD, 10 runs (229 atoms): 411 to 1,813 s each on 16 vCPUs (AMD EPYC, Intel Xeon).", "r²SCAN relaxation of the stack in our DFT code, 10 runs (229 atoms): 398 to 864 s each on 16 vCPUs (AMD EPYC, Intel Xeon)."]}